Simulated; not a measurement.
{"formula": "La2RhCuZn4", "space_group": "Amm2", "property": "optical response and colour of a metal", "method": {"name": "r²SCAN", "program": "dft", "known_error": "In our tests on 21 metals, its reflectance near 633 nm missed the measured one by 4 percentage points in the median, but by 19 to 28 in copper, TiN and AuAl₂, and in an earlier test by 38 in VN."}, "notes": ["The spectrum is that of independent particles, without local fields or spin–orbit coupling. The free electrons' damping isn't calculated, but taken as 0.1 eV. The transitions between bands are smeared by 0.1 eV, and their lifetimes, which would smooth peaks and dips, are left out.", "A reflectance is a flat surface's at normal incidence, and the colour is that of its mirror reflection in daylight. They and ε are means over polarisations. The film is free-standing and has that mean ε, and the sunlight is AM1.5G. The sphere is far smaller than the wavelength, and a value for a range is a mean over photon energy. The dip is the lowest clear local minimum from 390 to 750 nm, and its place is only rough.", "r²SCAN misplaces the f levels of La, so the transitions from or to them are unreliable.", "The lowest plasmon is taken as the first energy at which ε₁ rises through zero with an ε₂ under 2, or under 5 if that zero is sharp. The strongest peak of energy loss can lie far higher. Over 8 eV ε₁ often grazes zero, so the plasmon can be many eV wide, and another zero could have counted. Its energy hasn't been tested against measurement."], "structure": {"cell": {"a": 7.386, "b": 4.233, "c": 9.88}, "sites": [["La", "2a", 0, 0, 0], ["La", "2b", 0.5, 0, 0.1224], ["Rh", "2a", 0, 0, 0.2666], ["Cu", "2b", 0.5, 0, 0.8387], ["Zn", "4c", 0.1989, 0, 0.7153], ["Zn", "4c", 0.3096, 0, 0.4043]], "relaxed_in": "r²SCAN", "starting_structure": "a calculated one from the Open Quantum Materials Database"}, "values": {"unscreened_plasma_energy_of_free_electrons_eV": 3.84, "least_unscreened_plasma_energy_over_polarisations_eV": 2.97, "polarisation_of_plasmon_and_onset": "along b", "lowest_plasmon_eV": 12.39, "interband_onset_eV": null, "reflectance_percent": {"450 nm": 55, "550 nm": 57, "633 nm": 54, "650 nm": 54}, "permittivity_at_633_nm": {"ε1": 0.72, "ε2": 20}, "dip_in_reflectance": {"wavelength_nm": 620, "reflectance_percent": 54}, "interband_ε2": {"0.5 eV": 57, "0.75 eV": 38, "1 eV": 32, "1.25 eV": 29, "1.5 eV": 24, "2 eV": 21, "3 eV": 12, "5 eV": 6.9}, "colour_CIELAB": {"L*": 80, "a*": -4, "b*": 1, "C*": 4}, "sunlight_absorbed_by_an_opaque_piece_percent": 40, "daylight_through_a_10_nm_film_percent": 21, "width_of_hyperbolic_range_eV": 0.0, "absorption_of_a_small_sphere_in_water_um2_per_um3": {"400 to 700 nm": 16, "700 to 1350 nm": 5.6}, "mean_interband_ε2_from_800_to_2500_nm": 34}, "ground_state": {"method": "r²SCAN", "program": "dft", "energy_above_hull_meV_per_atom": 16, "magnetic_order": "none"}, "notes_on_the_results": {"notes": ["The free electrons' plasma energy is 3.84 eV (3.5 along a, 4.8 along b and 3.0 along c). The plasmon is given for light polarised along b, where the crystal conducts best. That polarisation's ε₁ first rises through zero at 4.68 eV, but with an ε₂ of 6.3 that is too damped to count as a plasmon. The lowest zero that is sharp, or has little loss, is the plasmon at 12.39 eV.", "For light polarised along b, the ε₂ of the transitions between bands is already over 1 at 0.3 eV, the lowest energy that is looked at, so no onset is given. A clear window, in which it stays under 1 just above the plasmon, is looked for only where the plasmon lies under 5 eV.", "At 633 nm, by axis, ε is 0.82 + 14i along a, −4.5 + 19i along b and 5.9 + 28i along c. Depending on the polarisation, it reflects 47% along a, 58% along b and 56% along c, a contrast of 11 points.", "The absorption of a small sphere of it in water has no strong, clear peak between 0.5 and 5 eV, but rises to 74 μm² per μm³ by 5 eV. The sphere's plasmon needs ε₁ near −3.5 and a small ε₂.", "From 0.60 eV to 2.43 eV, ε₁ is negative for one polarisation and positive for another, and that is the widest of several such stretches. But to count as hyperbolic it has to be larger in size than ε₂ in both, and no such range is 0.05 eV wide. Within that stretch it comes nearest at 1.12 eV, where ε is −6.8 + 26i along a, −9.8 + 28i along b and 8.9 + 37i along c."]}, "run_times": {"this_property": ["r²SCAN single point with independent-particle optics (8 atoms, 400 k-points, 200-point k-mesh for the optics, 129 bands, k·p interpolation between the k-points): 2.0 min on 4 vCPUs (AMD EPYC)."]}}